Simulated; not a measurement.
{"formula": "Rb2KSnF6", "space_group": "R-3m", "property": "relaxed structure and formation energy", "method": {"name": "r²SCAN", "program": "dft", "known_error": "On oxides and halides in our tests, it missed measured formation enthalpies by 0.07 eV per atom and volumes by 1% on average. Its competing phases and elements may have used any of our builds. Put on one zero, their energies agreed within 0.13 meV per atom in nine of ten, but about one magnetic run in fifty ended in another state."}, "notes": ["A learned potential took the relaxation's first steps, and DFT finished it. No distortion of lower symmetry was looked for, except any that an order of spins or orbitals brings, so the crystal may be unstable against one.", "The values with spin–orbit coupling rest on a further run, with no atom moved. All the others leave it out.", "The hull is built from a list of measured and predicted phases of these elements, in the same method. Most of those were relaxed by a learned potential and then loosely by DFT, which in a few left the potential's cell as it was.", "A label such as Rb1 counts that element's sites, in the structure's order.", "The formation energy is relative to bcc Rb, bcc K, grey Sn and F₂ molecules.", "Our list of phases has no other structure of this formula, so none was compared.", "The gap of a halide in r²SCAN is typically 25 to 35% too narrow, by our tests."], "structure": {"cell": {"a": 6.553, "c": 34.026}, "sites": [["Rb", "6c", 0, 0, 0.1451], ["Rb", "6c", 0, 0, 0.2653], ["K", "6c", 0, 0, 0.4046], ["Sn", "3a", 0, 0, 0], ["Sn", "3b", 0, 0, 0.5], ["F", "18h", 0.1414, 0.8586, 0.0336], ["F", "18h", 0.1664, 0.8336, 0.4581]], "relaxed_in": "r²SCAN", "before_relaxation": {"source": "a calculated one from the Alexandria database", "space_group": "R-3m", "cell": {"a": 6.711, "c": 34.34}, "sites": [["Rb", "6c", 0, 0, 0.1452], ["Rb", "6c", 0, 0, 0.2636], ["K", "6c", 0, 0, 0.4037], ["Sn", "3a", 0, 0, 0], ["Sn", "3b", 0, 0, 0.5], ["F", "18h", 0.1405, 0.8595, 0.0339], ["F", "18h", 0.1648, 0.8352, 0.4583]]}}, "values": {"formation_energy_eV_per_atom": -2.815, "energy_above_hull_meV_per_atom": 84, "cohesive_energy_eV_per_atom": 3.9, "band_gap_eV": 2.34, "gap_is_direct": false, "least_direct_gap_eV": 2.56, "density_g_per_cm3": 3.49, "volume_Å3_per_atom": 21.09, "magnetic_order": "none", "formation_energy_with_spin_orbit_eV_per_atom": -2.812, "band_gap_with_spin_orbit_eV": 2.34, "least_direct_gap_with_spin_orbit_eV": 2.56, "dimensions_of_bonding": 3, "is_polar": false, "nearest_neighbours_Å": {"Sn–F": 1.97, "K–F": 2.53, "Rb–F": 2.71}, "neighbours": {"Rb1": "9 F (3 at 2.87 and 6 at 3.35 Å)", "Rb2": "9 F (3 at 2.71 and 6 at 3.49 Å) [3 more F at 4.09 Å]", "K": "6 F (3 at 2.53 and 3 at 2.62 Å) [KF₆ octahedron, angles 77 to 97°]", "Sn1": "6 F at 1.97 Å [SnF₆ octahedron]", "Sn2": "6 F at 2.37 Å [SnF₆ octahedron]", "F1": "1 Sn at 1.97 Å, 1 K at 2.53 Å and 2 Rb at 3.49 Å", "F2": "1 Sn at 2.37 Å, 1 K at 2.62 Å and 4 Rb (1 at 2.71, 1 at 2.87 and 2 at 3.35 Å)"}, "shortest_distances_of_other_pairs_Å": {"K–Sn": 3.25, "Rb–K": 3.78, "Rb–Sn": 3.85}, "lowest_mixture_of_other_formulas": [{"formula": "Rb2SnF6", "space_group": "P-3m1", "share_of_atoms": 0.45, "formation_energy_eV_per_atom": -3.0, "structure_is_from": "the Materials Project"}, {"formula": "RbSnF3", "space_group": "P2_1/c", "share_of_atoms": 0.25, "formation_energy_eV_per_atom": -2.703, "structure_is_from": "the Materials Project"}, {"formula": "KF", "space_group": "Fm-3m", "share_of_atoms": 0.2, "formation_energy_eV_per_atom": -2.929, "structure_is_from": "the Materials Project"}, {"formula": "RbF", "space_group": "Fm-3m", "share_of_atoms": 0.1, "formation_energy_eV_per_atom": -2.87, "structure_is_from": "the Materials Project"}], "energy_above_that_mixture_meV_per_atom": 84}, "notes_on_the_results": {"notes": ["No moments survive from a start with parallel spins.", "The band gap is indirect, from a point near k = (0.33, 0.33, 0) to the zone-boundary point k = (0, 0, 1.5). The least direct gap lies at the zone-boundary point k = (0, 0, 1.5). Here k is in the reciprocal axes of the conventional cell."]}, "run_times": {"relaxation_and_ground_state": ["The learned potential PET-MAD, first guess at the structure, which DFT may not use (20 atoms): 16 s on 4 vCPUs (AMD EPYC).", "r²SCAN single point, 3 runs (20 atoms): from 4 s (25 k-points) to 8 s (108 k-points) on 4 vCPUs (AMD EPYC), summing to 19 s.", "r²SCAN relaxation (20 atoms, 25 k-points, 5 steps): 7 s on 4 vCPUs (AMD EPYC).", "r²SCAN single point with band energies (20 atoms, 25 k-points, bands at 41 k-points): 6 s on 16 vCPUs (AMD EPYC).", "r²SCAN single point with band energies, 2 runs (20 atoms, 25 k-points): 6 s (bands at 8 k-points) and 7 s (bands at 17 k-points) on 4 vCPUs (AMD EPYC).", "r²SCAN+SOC single point with band energies (20 atoms, 25 k-points, bands at 9 k-points): 7 s on 16 vCPUs (AMD EPYC).", "Together these used 7.1 vCPU-minutes."]}}